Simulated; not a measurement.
{"formula": "La6RhIr2Pd", "space_group": "R3", "property": "Mössbauer parameters", "of": {"nucleus": "193Ir"}, "method": {"name": "r²SCAN", "program": "dft", "known_error": "These runs use's own PAW data, which differ from the ground state's."}, "notes": ["Spin–orbit coupling is left out, which can move the gradients at and beside Ir. In our tests it moved some heavy elements' by next to nothing, and Bi's in Bi₂Se₃ by over half."], "values": {"sites": {"Ir1": {"isomer_shift_mm_per_s": 3.52, "quadrupole_splitting_mm_per_s": -1.44, "Vzz_1e21_V_per_m2": -9.31, "asymmetry": 0, "Vzz_axis": "along c (towards a neighbouring Pd)"}, "Ir2": {"isomer_shift_mm_per_s": 3.52, "quadrupole_splitting_mm_per_s": -1.12, "Vzz_1e21_V_per_m2": -7.23, "asymmetry": 0, "Vzz_axis": "along c"}}, "mean_isomer_shift_mm_per_s": 3.52}, "structure": {"cell": {"a": 7.241, "c": 20.041}, "sites": [["La", "9b", 0.0007, 0.6552, 0], ["La", "9b", 0.0085, 0.3378, 0.5031], ["Rh", "3a", 0, 0, 0.5862], ["Ir", "3a", 0, 0, 0.2483], ["Ir", "3a", 0, 0, 0.7513], ["Pd", "3a", 0, 0, 0.0866]], "relaxed_in": "r²SCAN", "starting_structure": "a calculated one from the Alexandria database"}, "ground_state": {"method": "r²SCAN", "program": "dft", "energy_above_hull_meV_per_atom": 42, "magnetic_order": "none"}, "notes_on_the_results": {"notes": ["The parameters are for atoms at rest. Velocities are for the γ ray of 73 keV. The splitting has the sign of eQVzz, for the ground level's tabulated quadrupole moment Q of +751 mb (Stone, IAEA, INDC(NDS)-0833, 2021). A site's number counts its element's sites in the structure's order.", "By Löwdin's projections in the DFT code, Ir1's d orbitals hold 8.13 electrons, and dxy + dx²−y² − (dxz + dyz)/2 − dz² is +0.02, with z along the axis of Vzz; Ir2's d orbitals hold 8.12 electrons, and dxy + dx²−y² − (dxz + dyz)/2 − dz² is +0.04, with z along the axis of Vzz. These counts move charge from anions to cations, so they compare only between sites with like neighbours, and to about 0.03 electron. A positive imbalance makes Vzz more positive, but uneven p orbitals, which aren't counted, often outweigh it.", "The isomer shift is against Ir metal, from the density at the nucleus by a straight line that is fitted to the measured shifts of 7 sites. So few sites make the known error itself unsure, and five of them are complex ions, which we calculated in salts of our own choice."]}, "run_times": {"this_property": ["r²SCAN single point with electric field gradients (10 atoms, 1,600 k-points): 3.5 min on 16 vCPUs (Intel Xeon).", "r²SCAN single point with electric field gradients on a coarser k-mesh as a check (10 atoms, 9×9×9 k-mesh): 4.9 min on 4 vCPUs (Intel Xeon).", "r²SCAN single point (10 atoms, 7×7×7 k-mesh): 24 s on 16 vCPUs (AMD EPYC).", "Together these used 82 vCPU-minutes."]}}